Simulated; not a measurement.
{"formula": "BaPd2As2", "space_group": "P4/mmm", "property": "electric field gradients and quadrupole couplings", "method": {"name": "r²SCAN", "program": "dft", "known_error": "In our tests on 74 crystals, 83 quadrupole couplings of various elements lay typically 10% from the measured ones, and within 25% four times in five, though small ones can be far off."}, "notes": ["The gradients are for atoms at rest. Vzz is the tensor's principal value of largest size. A coupling is the size of eQVzz/h, for the isotope's tabulated quadrupole moment Q (Stone, IAEA, INDC(NDS)-0833, 2021)."], "caution": "Some of these results are doubtful; see the notes after them.", "structure": {"cell": {"a": 4.376, "c": 5.822}, "sites": [["Ba", "1a", 0, 0, 0], ["Pd", "2e", 0, 0.5, 0.5], ["As", "2h", 0.5, 0.5, 0.2729]], "relaxed_in": "r²SCAN", "starting_structure": "a calculated one from the Materials Project"}, "values": {"sites": {"Ba": {"Vzz_1e21_V_per_m2": -4.62, "asymmetry": 0.0, "isotope": "137Ba", "quadrupole_coupling_size_MHz": 26.4, "highest_NQR_line_MHz": 13.2}, "Pd": {"Vzz_1e21_V_per_m2": null}, "As": {"Vzz_1e21_V_per_m2": 11.9, "asymmetry": 0.0, "Vzz_axis": "along c (towards a neighbouring As)", "isotope": "75As", "quadrupole_coupling_size_MHz": 89.7, "highest_NQR_line_MHz": 44.8}}}, "ground_state": {"method": "r²SCAN", "program": "dft", "energy_above_hull_meV_per_atom": 0, "magnetic_order": "none"}, "notes_on_the_results": {"notes": ["In 10²¹ V/m², Vzz comes out as +8.57 (asymmetry 0.10) at Pd. That isn't given as a value, since it's what is left of large parts that cancel, on which our codes have disagreed.", "By Löwdin's projections, As's p orbital along the axis of Vzz holds 1.06 electrons, and the two across it 1.28 each on average. These counts move charge from anions to cations, so they compare only between sites with like neighbours, and to about 0.03 electron. They can explain a change of tens of percent in a gradient, but no smaller one.", "At Ba, a coarser mesh of k-points may change the gradient by up to a quarter, or by 0.04 × 10²¹ V/m² where it is small."]}, "run_times": {"this_property": ["r²SCAN single point with electric field gradients, 2 runs (5 atoms): 13 s (1,694 k-points) and 22 s (3,380 k-points) on 4 vCPUs (AMD EPYC).", "r²SCAN single point (5 atoms, 768 k-points): 13 s on 4 vCPUs (AMD EPYC).", "Together these used 3.2 vCPU-minutes."]}}